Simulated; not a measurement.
{"formula": "TbCuAs2", "space_group": "P4/nmm", "property": "orbital make-up of the electronic states", "method": {"name": "r²SCAN, with Löwdin's projections of the states", "program": "our DFT code", "known_error": "In our tests on 61 crystals, our DFT code and VASP agreed within 0.05 eV on a centre and 1 point on a share nine times in ten, but another choice of orbitals often changes a share by 10 to 60% of itself, and typically moves a centre by 0.1 eV, or by 0.3 for an early metal's d and 0.7 for a metal's p."}, "notes": ["Our DFT code projects the states on free atoms' orbitals, made orthogonal by Löwdin's method, and our own script averages over energy, so counts and shares are approximate.", "A shell's centre is the mean energy of the middle 80% of its filled states, over all its element's atoms, and its marks are the means around their 10% and 90% points. Its count includes its share of the bonds, so a formally empty shell has one too.", "Energies are from the Fermi level, and states are counted down to −12 eV, or −17 for Tb 5d, As 4s and As 4p. A shell may have gaps between its marks, so its centre is a mean and needn't be a level. Weight in a distant band can pull a mark far out, and the centre too.", "Densities of states are of both spins, and are converged to about 5%, except beside narrow peaks and in dips. Those at the Fermi level are averaged over about 0.1 eV, so beside a steep edge they take in its tail.", "The rest of the states lies in shells that aren't named, such as most elements' outer s, or in no orbital, as between the atoms. Most metals' empty p shells aren't projected on, so their neighbours' counts and shares take in part of that weight.", "The d shell of Tb is wide enough to take in part of the neighbours' states, so its weight in the filled states and at the Fermi level can be too high.", "The remaining notes are on the crystal's structure and ground state.", "Tb is calculated as trivalent, with its 4f electrons held in the core, so their moment and levels are left out. Its PAW file is pslibrary's, regenerated with an added f projector that was set by agreement with VASP."], "values": {"filled_shells": {"Tb 5d": {"electrons_per_atom": 2.2, "centre_eV": null, "lower_mark_eV": null, "upper_mark_eV": -0.8}, "Cu 3d": {"electrons_per_atom": 9.7, "centre_eV": -3.03, "lower_mark_eV": -4.3, "upper_mark_eV": -1.6}, "As 4s": {"electrons_per_atom": 1.6, "centre_eV": -11.08, "lower_mark_eV": -12.8, "upper_mark_eV": -6.1}, "As 4p": {"electrons_per_atom": 3.7, "centre_eV": -3.26, "lower_mark_eV": -6.1, "upper_mark_eV": -0.9}}, "states_at_the_fermi_level_per_eV_per_atom": 0.21, "mean_states_per_eV_per_atom_in_ranges_from_the_fermi_level": {"−1.5 to 0 eV": 0.51, "−0.3 to 0 eV": 0.23, "0 to 0.3 eV": 0.18, "0 to 1.5 eV": 0.15}, "shares_at_the_fermi_level_percent": {"As 4p": 60, "Tb 5d": 18, "Cu 3d": 12, "As 4s": 6, "the rest": 3}, "states_at_the_fermi_level_per_eV_per_atom_of_its_element": {"Tb 5d": 0.15, "Cu 3d": 0.1, "As 4s": 0.024, "As 4p": 0.25}}, "structure": {"origin_choice": 2, "cell": {"a": 3.889, "c": 9.911}, "sites": [["Tb", "2c", 0.25, 0.25, 0.2638], ["Cu", "2a", 0.75, 0.25, 0], ["As", "2b", 0.75, 0.25, 0.5], ["As", "2c", 0.25, 0.25, 0.8432]], "relaxed_in": "r²SCAN", "starting_structure": "a measured one from the Crystallography Open Database"}, "ground_state": {"method": "r²SCAN", "program": "our DFT code", "energy_above_hull_meV_per_atom": 0, "magnetic_order_without_4f_moments": "none"}, "notes_on_the_results": {"notes": ["Part of Tb 5d lies far down, among the s bands, which pull its lower mark down to −9.9 eV, and can pull its centre too, which comes out at −3.23 eV, so neither is given as a value.", "Within 1.5 eV of the Fermi level the density of states, per eV and atom and averaged over about 0.1 eV, is highest (0.86) at the lower end of that range. Within 1.5 eV of the Fermi level it is lowest (0.11) at +0.60 eV."]}, "run_times": {"this_property": ["Our DFT code, r²SCAN single point with density of states (8 atoms, 324 k-points, 2,023-point k-mesh for the density of states): 15 s on 16 vCPUs (AMD EPYC)."]}}